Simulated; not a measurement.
{"formula": "Sc8Ag", "space_group": "I4/mmm", "property": "Bader charges", "method": {"name": "r²SCAN, with Bader's analysis of the density", "program": "our DFT code", "known_error": "In our tests on over 100 crystals, our DFT code's and VASP's mean charges of an element differed by 0.01 e in the median, and by about 0.3 e at most, in perchlorates, where our DFT code's match a calculation with all the electrons."}, "notes": ["A Bader charge is not an oxidation state: in a salt it's usually smaller, and in an alloy it also counts how the atoms share the space.", "Our own script averages the atoms' charges, and gives any maximum of the density on a bond between two like atoms of a non-metal or metalloid to those atoms.", "Electrons between the atoms, as in an electride, count as an atom's unless the density has a maximum there.", "The remaining notes are on the crystal's structure and ground state.", "r²SCAN can give a metal moments that are too large, or that the real one lacks, and can choose the wrong order."], "caution": "Some of these results are doubtful; see the notes after them.", "structure": {"cell": {"a": 10.953, "c": 3.565}, "sites": [["Sc", "8h", 0.3417, 0.3417, 0], ["Sc", "8i", 0.3365, 0, 0], ["Ag", "2a", 0, 0, 0]], "relaxed_in": "r²SCAN", "starting_structure": "a calculated one from the Alexandria database"}, "values": {"mean_charges_e": {"Sc": null, "Ag": -2.26}, "mean_basin_volumes_Å3": {"Sc": 21.2, "Ag": 35.9}, "electrons_outside_the_atoms_per_formula_unit": null}, "ground_state": {"method": "r²SCAN", "program": "our DFT code", "energy_above_hull_meV_per_atom": 95, "magnetic_order": "ferromagnetic"}, "notes_on_the_results": {"notes": ["The density has maxima away from the nuclei, whose 1.06 electrons per formula unit belong to no atom.", "Some are so faint that a small change of the density could remove them. Sc has +0.42 e with them and about +0.28 without, so its charge is not settled.", "The basins leave out 4% of the cell, where the density is under 0.001 electrons per bohr³ or belongs to no atom."]}, "run_times": {"this_property": ["Our DFT code, r²SCAN single point with Bader charges (9 atoms, 648 k-points, spin-polarised): 33 s on 16 vCPUs (AMD EPYC)."]}}